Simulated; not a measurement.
{"formula": "CaGe2", "space_group": "R-3m", "property": "phonon-limited electrical resistivity", "method": {"name": "Harmonic phonons and their coupling to the electrons by linear response in r²SCAN, without spin–orbit coupling, and then the Boltzmann equation, whose result our own script scales to the converged plasma energy", "program": "dft", "known_error": "In our tests it gave 0.35 to 1.6 times the measured resistivities of 37 compounds, and typically 0.85 times."}, "notes": ["The mesh of phonons stands for a supercell 13 Å wide. The electrons' smearing of 0.4 eV, with which the phonons were calculated, can hide a weak charge-density wave. For the sums over the Fermi surface, the phonons and their coupling were interpolated onto a much denser mesh.", "The resistivity that is given without an axis is the inverse of the conductivity's mean over directions, the mean free path is a mean too, and the plasma energy a root mean square.", "In our tests on 20 superconductors, λ in r²SCAN was typically 1.5 times the value inferred from experiment."], "caution": "Some of these results are doubtful; see the notes after them.", "structure": {"cell": {"a": 3.974, "c": 15.719}, "sites": [["Ca", "3a", 0, 0, 0], ["Ge", "6c", 0, 0, 0.2015]], "relaxed_in": "r²SCAN", "starting_structure": "a calculated one from the Materials Project"}, "values": {"resistivity_300K_microohm_cm": 52, "resistivity_by_axis_300K_microohm_cm": {"a": 66, "c": 36}, "resistivity_rise_300K_percent_per_K": 0.36, "resistivity_77K_microohm_cm": 8.3, "resistivity_of_8nm_wire_along_best_of_three_axes_300K_microohm_cm": 90, "current_weighted_mean_free_path_300K_nm": 16, "drude_lifetime_300K_fs": 27, "electronic_thermal_conductivity_by_wiedemann_franz_300K_W_per_m_K": 14, "plasma_energy_eV": 1.9, "plasma_energy_by_axis_eV": {"a": 1.6, "c": 2.3}, "root_mean_square_fermi_speed_1e6_m_per_s": 0.44, "states_of_both_spins_at_fermi_level_per_eV_per_atom": 0.16, "electron_phonon_coupling_lambda": 0.12, "transport_electron_phonon_coupling": 0.19, "phonon_energy_below_which_half_of_the_transport_coupling_lies_meV": 14, "phonon_energy_below_which_half_of_the_resistivity_at_77K_lies_meV": 13}, "ground_state": {"method": "r²SCAN", "program": "dft", "energy_above_hull_meV_per_atom": 0, "magnetic_order": "none"}, "notes_on_the_results": {"notes": ["In μΩ cm, the resistivity is 1207 times the transport coupling, λ_tr, over the square of the plasma energy in eV, times 0.96 for how fully 300 K excites the phonons, and times 0.84 for the rest: the current favours the states that scatter least, and the bands change within kT of the Fermi level. The rise with temperature and the value at 77 K are by Ziman's formula, which at 77 K lay 10 to 80% above the full Boltzmann equation in our tests.", "The wire is a square one along c, the best of three directions at right angles, whose walls scatter every electron diffusely. Wires in other directions may differ: in our two tests on cubic metals, they gave up to 7% more in NiAl, and about twice as much in ReO₃.", "The mean free path isn't scaled to the converged plasma energy, and its convergence with the mesh for the Fermi surface wasn't checked. With an eighth of the points on the mesh for the Fermi surface, the resistivity comes out 4% lower, and changes by up to 4% along single directions, and the wire's differs by 2%. The full mesh's density of states is within 3% of the converged one. The phonons' own mesh wasn't refined. The phonons were calculated directly at none of the wavevectors that would double the primitive cell, so an instability there could be missed."]}, "run_times": {"this_property": ["r²SCAN single point (3 atoms, 196 k-points): 6 s on 4 vCPUs (AMD EPYC).", "r²SCAN relaxation (3 atoms, 675 k-points, 2 steps): 9 s on 4 vCPUs (AMD EPYC).", "r²SCAN relaxation (3 atoms, 4,000 k-points, 2 steps): 9 s on 16 vCPUs (AMD EPYC).", "r²SCAN DFPT electron–phonon coupling with its ground state, Boltzmann resistivity and Eliashberg equations (3 atoms, 675 k-points, 25-point q-mesh, 12,800-point fine k- and q-mesh): 25 min on 16 vCPUs (AMD EPYC).", "Together these used 6.8 vCPU-hours."]}}